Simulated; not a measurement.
{"formula": "NbW5", "space_group": "Cmmm", "property": "plasma frequency and Fermi velocity", "method": {"name": "r²SCAN", "program": "The DFT code and BoltzTraP2 26.3.1", "known_error": "In our tests on 28 metals, its plasma frequencies missed the measured ones by 13% in the median and were mostly too high, most of all in the magnets Fe and FeSn, at 1.7 and 2.6 times the measured."}, "notes": ["BoltzTraP2 interpolated the bands from 860 irreducible k-points. The sums over the Fermi surface are at 300 K, without spin–orbit coupling. The plasma frequency is Drude's, unscreened. All electrons are taken to have one mean free path λ, which isn't calculated. Correlations that make electrons heavier are left out."], "caution": "The crystal's structure or ground state is in some doubt; see the notes after the results.", "values": {"plasma_frequency_eV": 6.74, "rms_fermi_velocity_1e5_m_per_s": 8.91, "resistivity_times_mean_free_path_1e-16_ohm_m2": 10.5, "lowest_plasma_frequency_eV": 6.58, "highest_plasma_frequency_eV": 6.82, "resistivity_times_mean_free_path_along_best_axis_1e-16_ohm_m2": 10.1, "resistivity_times_mean_free_path_along_worst_axis_1e-16_ohm_m2": 11.1}, "structure": {"cell": {"a": 4.51, "b": 13.528, "c": 3.183}, "sites": [["Nb", "2a", 0, 0, 0], ["W", "2c", 0.5, 0, 0.5], ["W", "4i", 0, 0.3327, 0], ["W", "4j", 0, 0.1688, 0.5]], "relaxed_in": "r²SCAN", "starting_structure": "a calculated one from the Open Quantum Materials Database"}, "ground_state": {"method": "r²SCAN", "program": "dft", "energy_above_hull_meV_per_atom": 9, "magnetic_order": "none"}, "notes_on_the_results": {"notes": ["The plasma frequency is 6.82 eV along a, 6.81 along c and 6.58 along b, with a root mean square of 6.74. On their own k-mesh, these sums have 0.35 states per eV and atom at the Fermi level.", "The resistivity times λ is 10.1 × 10⁻¹⁶ Ω m² along a, 10.2 along c and 11.1 along b, with a harmonic mean of 10.5.", "The remaining notes are on the crystal's structure and ground state.", "The crystal lies 9 meV per atom above another structure of this formula, one from Alexandria in space group Cmmm too but with its atoms arranged differently."]}, "run_times": {"this_property": ["r²SCAN single point with band energies, 3 runs (6 atoms, 432 k-points): from 10 s (bands at 140 k-points) to 14 s (bands at 320 k-points) on 4 vCPUs (AMD EPYC), summing to 37 s.", "r²SCAN single point with band energies, 2 runs (6 atoms, 432 k-points): 6 s (bands at 342 k-points) and 9 s (bands at 860 k-points) on 16 vCPUs (AMD EPYC).", "BoltzTraP2, band interpolation and Boltzmann transport, 3 runs (6 atoms): from 11 s (7 bands, 860 irreducible k-points) to 14 s (8 bands, 342 irreducible k-points) on 4 vCPUs (AMD EPYC), summing to 37 s.", "Together these used 8.9 vCPU-minutes."]}}